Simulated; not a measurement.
{"step": "TiF4* + Si* → TiF3* + SiF*", "face": "C54-TiSi₂(131)", "about": "Part of a network of reactions for the thermal atomic layer deposition of TiSi2 on itself. The slab was cut from the crystal at rev-vdW-DF2's lattice (a = 4.805, b = 8.267, c = 8.541 Å), and is 7.5 Å thick, with its lowest 50% of atoms held and Si and Ti outermost. In rev-vdW-DF2 its surface energy is 10% above that of the lowest face that was tried, (111), at chemical potentials midway between those of the film's equilibria with its two neighbouring solids. In rev-vdW-DF2's tests of this slab with Cl, CO and an adatom, a finer k-mesh than the energies' moved an energy of adsorption by up to 0.01 eV (0.8%), a wider cell (where the site was the same) by 0.008 eV (0.5%), and more held layers by 0.01 eV (0.7%), where the percentages are of those energies' mean size. By rev-vdW-DF2's static energies this ending would take up more Si even at the film's Si-poor limit, so a lone fragment here binds to a face that would probably be partly covered. The film is taken to be this form of the crystal, though it may grow in another, or be amorphous.", "method": "Plane-wave PAW DFT in our DFT code. rev-vdW-DF2 made the structures and vibrations, from starts that learned potentials proposed, and r²SCAN+rVV10, optB88-vdW and RPBE are single points on those structures. optB88-vdW is close kin to rev-vdW-DF2, so their agreement shows little, and RPBE has no dispersion, so it binds large fragments too weakly. A star marks what is adsorbed. Each fragment is alone in its cell on a clean face, where a film that grows is crowded and rough. Energies are electronic, with no zero-point energy unless they say so. The slab is Ti24Si48, with its lowest 36 atoms held, in a cell of 1.11 nm² by 25 Å, with a dipole correction. Its k-mesh is 2×2 shifted for structures and 3×3 shifted for energies, which are extrapolated from a Gaussian smearing of 0.2 eV. Each energy had a search for lower electronic states. rev-vdW-DF2's also tested for a magnet, and the other methods have spin only where it found one. Wavenumbers are with the slab held still, so by the reduced mass the stretch of a bond to one of its atoms is too low, by up to about half where that atom is much the lighter. Reactants and products are each at their lowest found, and apart, from runs that aren't among those timed here. For a metal complex that any cycle doses, a whole silane, H2, O2, O3 and N2O, that is only among the forms in which it lands from the gas. Atoms count as bonded within 1.22 times the sum of their covalent radii plus 0.1 Å, and hollows of different stacking aren't told apart.", "search": "The learned potential PET-MAD began 18 scans and 40 guesses with the bonds half made, and refined the lowest, which it also tried at 24 other places. Another learned potential climbed from 32 copies of the lowest tops. DFT tried 3 of the lowest paths, and a lower one may exist. Moves between sites and conformers are taken to be faster than the step. One calculator jumped between all these structures, which is the likely cause of any warning on its trajectory's energy.", "known_errors": ["Against 15 barriers of small molecules on Ru, Rh, Ir and NiAl, derived from measurements (three are those of functionals that match molecular beams, one of them RPBE), the mean absolute error was 0.41 eV (46% of the mean size) in rev-vdW-DF2, 0.50 (55%) in r²SCAN+rVV10, 0.35 (39%) in optB88-vdW and 0.16 (18%) in RPBE. On average rev-vdW-DF2 put the 7 from the gas 0.56 eV (77%) too low, the 5 splittings on the surface 0.29 eV (31%) too low and the 3 recombinations 0.28 eV (22%) too high. In rev-vdW-DF2, 29 differences between them of over 0.2 eV (0.87 on average) were 58% off, and 86% had the right sign. So rev-vdW-DF2 missed our pass mark (0.2 eV and 25%, with differences under 50% off and 85% right in sign). RPBE met it. Trends between faces are barely tested. No measured case had a halogen, a precursor or a large ligand, or was on Mo or a silicide.", "In all 26 whole reactions that were checked against tabulated enthalpies (of metal halides, carbonyls and RuO₄), all four methods put the way from the gaseous precursor to the film too far uphill, by a mean 1.6 to 1.9 eV a molecule (47% to 57% of the mean size). Their spread doesn't show this error, and how it's shared among the steps is unknown.", "A random 162 steps were searched again on PET-MAD alone, about three times as hard and from another seed. In rev-vdW-DF2 its top was over 0.1 eV lower (about 14% of a typical barrier) in 24, and that much higher in 11. Only 10 of the lower ones were converged saddles that lead to the products, and those were at most 0.5 eV lower.", "As a test of the program alone, VASP made r²SCAN+rVV10 single points on the same structures for 1099 steps of smaller fragments without spin. Its barriers differed from our DFT code's by a mean 0.004 eV (0.6% of their mean size), and by at most 0.03."], "outcome": "The top is a saddle that was converged on DFT's forces, with a negative curvature along its mode. DFT relaxations from its two sides gave the structures before and after it. Those could stop at 0.05 eV/Å, so either may be a shelf and no true minimum.", "top_above_the_reactants_eV": {"rev-vdW-DF2": 0.97, "r²SCAN+rVV10": 1.1, "optB88-vdW": 0.97, "RPBE": 0.96, "range": "0.14 eV, 14% of their mean size (0.13 eV without RPBE)"}, "reaction_energy_eV": {"rev-vdW-DF2": 0.02, "r²SCAN+rVV10": -0.05, "optB88-vdW": 0.04, "RPBE": -0.05, "range": "0.09 eV, of values near zero (0.09 eV without RPBE)", "signs": "differ"}, "rates": {"about": "By transition-state theory, at kT/h over the highest in free energy of the top and the two sides, with no tunnelling, diffusion or count of equivalent paths. Where two fragments meet, a constant is per site, and is to be multiplied by both coverages. The adsorbate's atoms vibrate harmonically on a rigid slab, with imaginary modes and those under 50 cm⁻¹ raised to that, which understates the entropy of what is loosely bound.", "°C": [200, 300, 400], "forward": {"rev-vdW-DF2_zero_point_change_to_the_top_eV": -0.02, "rev-vdW-DF2_prefactor_over_the_top_at_300_°C_per_s": "7.4e+12", "log10_rate_constant_per_s": {"rev-vdW-DF2": [2.8, 4.6, 5.8], "r²SCAN+rVV10": [1.3, 3.4, 4.8], "optB88-vdW": [2.8, 4.5, 5.8], "RPBE": [2.9, 4.6, 5.9], "range": [1.6, 1.2, 1.1], "range_without_RPBE": [1.5, 1.2, 1.0]}}, "backward": {"rev-vdW-DF2_zero_point_change_to_the_top_eV": -0.03, "rev-vdW-DF2_prefactor_over_the_top_at_300_°C_per_s": "6.7e+12", "log10_rate_constant_per_s": {"rev-vdW-DF2": [3.0, 4.7, 5.9], "r²SCAN+rVV10": [0.8, 2.9, 4.4], "optB88-vdW": [3.2, 4.9, 6.1], "RPBE": [2.4, 4.2, 5.5], "range": [2.4, 2.0, 1.7], "range_without_RPBE": [2.4, 2.0, 1.7]}}}, "in_rev-vdW-DF2": {"apart": {"TiF4*": "Ti to 2 Si and 2 Ti; F to 1 Ti (×2)", "Si*": "Si to 3 Si and 2 Ti", "TiF3*": "Ti to 3 Si and 2 Ti; F to 1 Ti (×2)", "SiF*": "Si to 3 Si and 2 Ti"}, "along_the_path": {"before": {"eV_against_the_top_on_the_structures_mesh": -0.7, "parting_Ti1–F5_Å": 1.99, "forming_F5–Si6_Å": 3.27, "bonded": "Ti to 1 Si and 2 Ti; F to 1 Ti (×2); Si to 3 Si and 2 Ti"}, "top": {"eV_against_the_top_on_the_structures_mesh": 0.0, "parting_Ti1–F5_Å": 3.51, "forming_F5–Si6_Å": 2.34, "bonded": "Ti to 3 Si and 2 Ti; F to 1 Ti (×2); Si to 3 Si and 2 Ti"}, "after": {"eV_against_the_top_on_the_structures_mesh": -0.78, "parting_Ti1–F5_Å": 5.01, "forming_F5–Si6_Å": 1.62, "bonded": "Ti to 3 Si and 2 Ti; F to 1 Ti (×2); Si to 3 Si and 2 Ti"}}, "at_the_top": {"bonds_to_the_slab_Å": {"Ti1–Si(s)": [2.68, 2.82, 2.92], "Ti1–Ti(s)": [2.98, 3.35], "F4–Ti(s)": [1.98], "F5–Ti(s)": [1.87], "Si6–Si(s)": [2.4, 2.48, 2.52], "Si6–Ti(s)": [2.67, 3.04]}, "own_bonds_Å": {"Ti1–F2": 1.79, "Ti1–F3": 1.78, "Ti1–F4": 1.95}, "bader_charge_e": -0.63, "bader_charges_e": {"Ti1": 1.89, "F2": -0.64, "F3": -0.62, "F4": -0.71, "F5": -0.7, "Si6": 0.14}, "work_function_eV": {"clean": 4.38, "with_it": 5.3}, "d_band_centre_of_the_bonded_atoms_when_clean_eV": 0.95, "largest_move_of_a_slab_atom_Å": 0.23, "wavenumbers_cm-1": "106i 58 80 101 104 130 139 165 173 214 231 233 281 364 463 466 648 698", "structure_Å": "Ti1 0.00 0.00 1.83; F2 0.31 -1.66 2.43; F3 -1.07 0.91 2.92; F4 1.83 0.65 1.99; F5 -1.87 -2.97 1.90; Si6 -4.05 -3.48 1.23; Si(s) 0.76 -1.21 -0.60; Si(s) -1.93 -0.05 -0.36; Si(s) -0.31 1.86 -0.08; Ti(s) 2.26 0.79 0.06; Ti(s) -1.37 -2.55 0.15; Si(s) -2.86 -4.49 -0.70; Si(s) -5.71 -3.32 -0.65; Si(s) -4.07 -1.40 0.02; Ti(s) -5.00 -5.65 0.01"}}, "run_times": ["a search for a fragment's poses with the learned potential PET-MAD (77 atoms): 715 s on 16 vCPUs (AMD EPYC).", "a search for a step's saddles with the learned potential PET-MAD (78 atoms): 2,484 s on 16 vCPUs (Intel Xeon).", "rev-vdW-DF2 search for a saddle and its ends in our DFT code, with the learned potential PET-MAD choosing the steps, 2 runs (78 atoms): 382 to 803 s each on 16 vCPUs (AMD EPYC, Intel Xeon).", "rev-vdW-DF2 relaxation of a slab in our DFT code (72 atoms): 31 s on 16 vCPUs (AMD EPYC).", "rev-vdW-DF2 single point on a slab in our DFT code, with a search for lower electronic states, 3 runs (72 to 78 atoms): 14 to 598 s each on 16 vCPUs (AMD EPYC, Intel Xeon).", "r²SCAN+rVV10 single point on a slab in our DFT code, with a search for lower electronic states, 2 runs (72 to 78 atoms): 104 to 119 s each on 16 vCPUs (AMD EPYC).", "optB88-vdW single point on a slab in our DFT code, with a search for lower electronic states, 2 runs (72 to 78 atoms): 31 to 97 s each on 16 vCPUs (AMD EPYC, Intel Xeon).", "RPBE single point on a slab in our DFT code, with a search for lower electronic states, 2 runs (72 to 78 atoms): 40 to 91 s each on 16 vCPUs (Intel Xeon).", "searches for saddles and their ends with a learned potential, and not DFT (78 atoms): 22 s on one shared H100.", "rev-vdW-DF2 force constants of an adsorbate by finite differences in our DFT code (78 atoms): 621 s on 16 vCPUs (Intel Xeon)."]}